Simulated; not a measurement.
{"formula": "Tl2TiCl6", "space_group": "Fm-3m", "property": "lattice thermal conductivity", "of": {"temperature_K": 600}, "method": {"name": "the phonons' Boltzmann equation with three-phonon, four-phonon and isotope scattering, and wave-like tunnelling between branches, on forces from r²SCAN+rVV10", "program": "The DFT code, phono3py 4.13 and FourPhonon 1.3, with our own scripts for the force constants", "known_error": "In our tests near 300 K, some in PBEsol, crystals that were too anharmonic for this method or had imaginary modes came out at 0.3 to 4 times the measured value."}, "notes": ["The crystal is taken as perfectly ordered, and any mixing of its elements on one kind of site, as in a solid solution, would usually lower the conductivity, and greatly if their masses differ widely.", "Wavevectors q are in the reciprocal axes of the conventional cell.", "The vibrations are calculated without spin–orbit coupling, which can shift them with such heavy atoms.", "The remaining notes are on the crystal's structure and ground state.", "The gap of a halide in r²SCAN+rVV10 is typically 25 to 35% too narrow, by our tests."], "caution": "Some of these results are doubtful; see the notes after them.", "values": {"conductivity_W_per_m_K": null}, "structure": {"cell": {"a": 9.709}, "sites": [["Tl", "8c", 0.25, 0.25, 0.25], ["Ti", "4a", 0, 0, 0], ["Cl", "24e", 0.2412, 0, 0]], "relaxed_in": "r²SCAN+rVV10", "starting_structure": "a calculated one, made by putting other elements into a structure from the Materials Project or the Crystallography Open Database and relaxing it with the learned potential PET-OMat"}, "ground_state": {"method": "r²SCAN+rVV10", "program": "dft", "energy_above_hull_meV_per_atom": 0, "magnetic_order": "none"}, "notes_on_the_results": {"notes": ["The conductivity isn't settled, since at 600 K the calculated widths of its phonons are on average 48.8% of their frequencies, counting none as over 100%, and we trust this perturbation theory only up to 8%. Without four-phonon scattering, whose calculated rates are unsure once they are so high, the mean width would be 16.5%. The fitted force constants give no imaginary phonon.", "The solution itself came to 0.30 W/(m K), as a mean over directions. That and the figures below may be far off, and count as no values. In our tests, crystals that were too anharmonic mostly came out at 0.4 to 0.9 times their measured conductivities, but CuI at 4 times. The force constants were fitted to the forces in 56 randomly displaced supercells, with Born charges found by perturbation theory with r²SCAN.", "The heat capacity is 1.61 MJ/(m³ K). In displacements as large as classical thermal motion's, the cubic forces are 26% of the harmonic ones. The strongest bonds set that figure, which says little of a loosely held atom. Over all the modes, most of which carry little heat, the phonons' widths are on average 48.8% of their frequencies, and would be 16.5% without four-phonon scattering. Four-phonon collisions make 53% of the scattering of those that carry the heat.", "Half of the heat is carried by phonons below 47 cm⁻¹, and nine tenths below 335, in a spectrum that reaches 381 and whose widest gap runs from 120 to 172. Half is carried by free paths of over 0.25 nm, in modes that hold 4.7% of the heat capacity. Half is carried by phonons that are faster than 1.3 km/s, and half by those that live longer than 0.24 ps. These medians follow whichever modes still carry the heat, so more scattering can raise them.", "By frequency, in steps of 50 cm⁻¹ from zero, the shares of the heat are 53, 17, 2, 6, 2, 6, 7 and 8%. By branch, counted from the lowest at each wavevector, the first 6 carry 15, 11, 16, 0, 0 and 5%, and the other 21 together 54%.", "These are the 8 modes with the largest shares of the heat on this mesh of 1,331 wavevectors, each with its number of equivalent wavevectors, its frequency, speed and lifetime, and their joint share: branch 3 at q = (1/11, 1/11, 1/11), ×8, 16 cm⁻¹, 2.8 km/s, 4.2 ps, 8.9%; branch 3 at q = (2/11, 0, 0), ×6, 16 cm⁻¹, 2.5 km/s, 3.9 ps, 4.6%; branch 2 at q = (1/11, 1/11, 1/11), ×8, 7 cm⁻¹, 1.3 km/s, 7.4 ps, 3.3%; branch 1 at q = (1/11, 1/11, 1/11), ×8, 7 cm⁻¹, 1.3 km/s, 7.4 ps, 3.3%; branch 1 at q = (3/11, 1/11, 1/11), ×24, 14 cm⁻¹, 1.4 km/s, 2.5 ps, 2.7%; branch 1 at q = (2/11, 0, 0), ×6, 11 cm⁻¹, 1.5 km/s, 4.9 ps, 2.2%; branch 2 at q = (2/11, 0, 0), ×6, 11 cm⁻¹, 1.5 km/s, 4.9 ps, 2.2%; branch 1 at q = (2/11, 2/11, 0), ×12, 10 cm⁻¹, 1.1 km/s, 4.1 ps, 1.5%. The modes nearest Γ also stand for the longer waves that the mesh misses, so their shares, and those of the lowest frequencies, depend on the mesh. The four-phonon rates are sampled at random, so the lifetime and share of a mode that is scattered mostly that way can be far off.", "It would be 37% higher without four-phonon scattering, the same with one isotope of each element, and the same by relaxation times, which treat every collision as resisting the flow. Tunnelling between modes gives 76% of it, or 0.23 W/(m K), which is left out of the shares of the heat above. Our own correction for the longest sound waves, which phono3py's mesh samples poorly, gives 3% of the conductivity. In grains of 100 nm, whose walls scatter every phonon, it is 0.30 W/(m K), or 100% as much. That includes 0.23 W/(m K) of tunnelling, which was calculated again with the walls' scattering added to the modes' widths. Of the heat in those grains, tunnelling aside, half is carried below 48 cm⁻¹ and nine tenths below 337, and the lowest three branches carry 39%. Tunnelling isn't calculated again for the mean values without four-phonon scattering and with one isotope of each element, but is held at 0.23 W/(m K).", "By the fitted force constants, the lowest optical mode at Γ is 27 cm⁻¹, with 100% of its kinetic energy on Cl; and the lowest mode of the waves that double the cell, at L, is 23 cm⁻¹, moving the atoms mostly across the wavevector, with 86% of its kinetic energy on Tl. Under 40 cm⁻¹ the fit can be off by tens of cm⁻¹, and can hide a weak instability. A mode can be low because its atoms are heavy, so these shares needn't show which atom is held most loosely.", "At 600 K its phonons are strongly damped. Heat then also shifts their frequencies, which is left out, and can change the value by a third or more.", "A separate calculation of its harmonic spectrum, by frozen waves, found no imaginary mode at its own wavevectors."]}, "run_times": {"this_property": ["Drawing of randomly displaced supercells: 1 s on 4 vCPUs (AMD EPYC).", "r²SCAN+rVV10 single point, 42 runs: from 11 s (27 atoms, 4 k-points) to 35 s (45 atoms, 2 k-points) on 4 vCPUs, summing to 14 min.", "r²SCAN+rVV10 single point, 18 runs (45 atoms): from 6 s (4 k-points) to 31 s (2×2×2 k-mesh) on 16 vCPUs, summing to 3.2 min.", "r²SCAN DFPT permittivity and Born charges with their ground state (9 atoms, 4×4×4 k-mesh, further k-points of its own for the field's response): 11 s on 4 vCPUs (AMD EPYC).", "phono3py and FourPhonon, phonon Boltzmann transport with three-phonon scattering and randomly sampled four-phonon processes, after a fit of force constants to given forces (9 atoms, 1,331 three-phonon q-points): 54 s on 16 vCPUs (Intel Xeon).", "Together these used 2.1 vCPU-hours."]}}